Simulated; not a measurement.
{"series": "the reactions of one O vacancy (at O221, a vacancy of O) in a stack of SiO₂ on the polar faces of 4H-SiC, by the reagent", "what_changes": "the reagent", "about": "These values are gathered from the members' own records, and the series may have further members that aren't given here. A pair of members is compared in the methods that have both. The methods disagree on it if two put it in opposite orders, each by more than any stated margin, and it's otherwise too close to tell if one is within that margin. Signs are counted likewise. A percentage is null where the mean size is within the margin. Agreement between methods doesn't show that they're right.", "quantities": [{"quantity": "the barrier from the start, in eV", "methods_and_checks": [{"for": ["H that leaves"], "about": "Plane-wave PAW DFT, with waves that fade out about a cutoff of 510 eV and end at 561, the one k-point (¼, ¼, ¼) and 0.01 eV of Gaussian smearing. A learned potential proposed each route, and r²SCAN and HSE06 each relaxed its ends and its elastic band, unless a member's note says otherwise. The other hybrids are single points on HSE06's path, and the other functionals on r²SCAN's. Each member has its own lowest route, so the partner atoms can differ, as well as what the series changes. A route has a start and an end. Each is this route's own local minimum, with the reactants or the products side by side, and their lowest form can lie well under it. Against 10 measured activation energies of H₂'s reaction with dangling bonds and of the H's loss, with zero-point terms, HSE06 was 0.35 eV off on average (16% of their size). That missed our marks, but beat predicting no change between like cases. The others' mean misses were: HISS 0.36 eV (17%), r²SCAN 0.39 eV (18%). At the Si and Ge of a channel, its barriers counted from H₂ in the gas were on average 0.33 eV too low (21%), and its energies to free an H atom 0.48 eV too high (18%). Some of the measured barriers count from H₂ dissolved in the oxide, which could move that first error by 0.1 eV (6%) either way. Those are all in Si, SiGe, SiC or SiO₂, and no other material's, passivant's or step's energy was checked."}, {"for": ["HF", "H₂", "H₂O", "NH₃", "an H atom"], "about": "Plane-wave PAW DFT, with waves that fade out about a cutoff of 510 eV and end at 561, the one k-point (¼, ¼, ¼) and 0.01 eV of Gaussian smearing. A learned potential proposed each route, and r²SCAN and HSE06 each relaxed its ends and its elastic band, unless a member's note says otherwise. The other hybrids are single points on HSE06's path, and the other functionals on r²SCAN's. Each member has its own lowest route, so the partner atoms can differ, as well as what the series changes. A route has a start and an end. Each is this route's own local minimum, with the reactants or the products side by side, and their lowest form can lie well under it. A site alone was relaxed once from the clean stack's structure, with no search for lower forms. Against 10 measured activation energies of H₂'s reaction with dangling bonds and of the H's loss, with zero-point terms, HSE06 was 0.35 eV off on average (16% of their size). That missed our marks, but beat predicting no change between like cases. The others' mean misses were: HISS 0.36 eV (17%), r²SCAN 0.39 eV (18%). At the Si and Ge of a channel, its barriers counted from H₂ in the gas were on average 0.33 eV too low (21%), and its energies to free an H atom 0.48 eV too high (18%). Some of the measured barriers count from H₂ dissolved in the oxide, which could move that first error by 0.1 eV (6%) either way. Those are all in Si, SiGe, SiC or SiO₂, and no other material's, passivant's or step's energy was checked."}], "members": [{"member": "H that leaves", "note": "The step is Si–H–Si → Si–Si + H on a nearby anion, in a cell of charge +1. In r²SCAN another route's end, with the products placed otherwise, lies 0.15 eV under this one's, so the barrier from there is that much higher.", "HSE06": 2.44, "HISS": 2.68, "r²SCAN": 2.48}, {"member": "HF", "note": "The step is Si–Si + HF → Si–F + H–Si.", "HSE06": 1.54, "HISS": 1.63, "r²SCAN": 1.45, "r²SCAN+rVV10": 1.45, "RPBE": 1.58}, {"member": "H₂", "note": "The step is Si–Si + H₂ → Si–H + H–Si.", "HSE06": 2.02, "HISS": 2.08, "r²SCAN": 2.0, "r²SCAN+rVV10": 2.01, "RPBE": 2.23}, {"member": "H₂O", "note": "The step is Si–Si + H₂O → Si–OH + H–Si.", "HSE06": 1.23, "HISS": 1.26, "r²SCAN": 1.25, "r²SCAN+rVV10": 1.24, "RPBE": 1.45}, {"member": "NH₃", "note": "The step is Si–Si + NH₃ → Si–NH₂ + H–Si. In HSE06 and r²SCAN the program warned that an end may lie above its minimum, which would make the barrier from it too low. In HSE06 the path dips at least 0.16 eV under its start on that side of the top, so the barrier from that dip is higher. In r²SCAN the path passes a well of at least 0.36 eV, so it is more than one step, and only one of its tops was climbed. In r²SCAN the path dips at least 0.36 eV under its start on that side of the top, so the barrier from that dip is higher. In r²SCAN another route's start, with the reactants placed otherwise, lies 0.10 eV under this one's, so the barrier from there is that much higher.", "HSE06": 0.73, "HISS": 0.69, "r²SCAN": 0.76, "r²SCAN+rVV10": 0.72, "RPBE": 1.18}, {"member": "an H atom", "note": "The step is Si–Si + a free H atom → Si• + H–Si, or a bridge of H. In HSE06 the path from the start has to climb at least 0.36 eV out of a well past the top, which is more than its barrier. So no rate is given that way. In HSE06 the path passes a well of at least 0.36 eV, so it is more than one step, and only one of its tops was climbed. In r²SCAN the start lies under 0.03 eV below the top, and so is hardly a minimum. In r²SCAN the path from the start has to climb at least 1.30 eV out of a well past the top, which is more than its barrier. So no rate is given that way. In r²SCAN the path passes a well of at least 1.30 eV, so it is more than one step, and only one of its tops was climbed.", "HSE06": 0.05, "HISS": 0.07, "LC-ωPBE": 0.08, "r²SCAN": 0.02, "r²SCAN+rVV10": 0.03, "RPBE": 0.05}], "agreement": {"margin": 0.05, "all methods": {"on_each_member's_sign": {"agree": 5, "disagree": 0, "too_close_to_tell": 1}, "on_each_pair's_order": {"agree": 15, "disagree": 0}}, "HISS against HSE06": {"on_each_member's_sign": {"agree": 5, "disagree": 0, "too_close_to_tell": 1}, "on_each_pair's_order": {"agree": 15, "disagree": 0}, "mean_difference": 0.0667, "mean_absolute_difference_as_percent_of_the_mean_size": 6.0, "mean_absolute_difference_in_changes_between_members_as_percent_of_their_mean_size": 10.2}, "r²SCAN against HSE06": {"on_each_member's_sign": {"agree": 5, "disagree": 0, "too_close_to_tell": 1}, "on_each_pair's_order": {"agree": 15, "disagree": 0}, "mean_difference": -0.00833, "mean_absolute_difference_as_percent_of_the_mean_size": 2.9, "mean_absolute_difference_in_changes_between_members_as_percent_of_their_mean_size": 5.4}, "r²SCAN+rVV10 against HSE06": {"on_each_member's_sign": {"agree": 4, "disagree": 0, "too_close_to_tell": 1}, "on_each_pair's_order": {"agree": 10, "disagree": 0}, "mean_difference": -0.024, "mean_absolute_difference_as_percent_of_the_mean_size": 2.5, "mean_absolute_difference_in_changes_between_members_as_percent_of_their_mean_size": 4.4}, "RPBE against HSE06": {"on_each_member's_sign": {"agree": 4, "disagree": 0, "too_close_to_tell": 1}, "on_each_pair's_order": {"agree": 10, "disagree": 0}, "mean_difference": 0.184, "mean_absolute_difference_as_percent_of_the_mean_size": 16.5, "mean_absolute_difference_in_changes_between_members_as_percent_of_their_mean_size": 22.7}}}, {"quantity": "the reverse barrier, in eV", "methods_and_checks": [{"for": ["H that leaves"], "about": "Plane-wave PAW DFT, with waves that fade out about a cutoff of 510 eV and end at 561, the one k-point (¼, ¼, ¼) and 0.01 eV of Gaussian smearing. A learned potential proposed each route, and r²SCAN and HSE06 each relaxed its ends and its elastic band, unless a member's note says otherwise. The other hybrids are single points on HSE06's path, and the other functionals on r²SCAN's. Each member has its own lowest route, so the partner atoms can differ, as well as what the series changes. A route has a start and an end. Each is this route's own local minimum, with the reactants or the products side by side, and their lowest form can lie well under it. Against 10 measured activation energies of H₂'s reaction with dangling bonds and of the H's loss, with zero-point terms, HSE06 was 0.35 eV off on average (16% of their size). That missed our marks, but beat predicting no change between like cases. The others' mean misses were: HISS 0.36 eV (17%), r²SCAN 0.39 eV (18%). At the Si and Ge of a channel, its barriers counted from H₂ in the gas were on average 0.33 eV too low (21%), and its energies to free an H atom 0.48 eV too high (18%). Some of the measured barriers count from H₂ dissolved in the oxide, which could move that first error by 0.1 eV (6%) either way. Those are all in Si, SiGe, SiC or SiO₂, and no other material's, passivant's or step's energy was checked."}, {"for": ["HF", "H₂", "H₂O", "NH₃", "an H atom"], "about": "Plane-wave PAW DFT, with waves that fade out about a cutoff of 510 eV and end at 561, the one k-point (¼, ¼, ¼) and 0.01 eV of Gaussian smearing. A learned potential proposed each route, and r²SCAN and HSE06 each relaxed its ends and its elastic band, unless a member's note says otherwise. The other hybrids are single points on HSE06's path, and the other functionals on r²SCAN's. Each member has its own lowest route, so the partner atoms can differ, as well as what the series changes. A route has a start and an end. Each is this route's own local minimum, with the reactants or the products side by side, and their lowest form can lie well under it. A site alone was relaxed once from the clean stack's structure, with no search for lower forms. Against 10 measured activation energies of H₂'s reaction with dangling bonds and of the H's loss, with zero-point terms, HSE06 was 0.35 eV off on average (16% of their size). That missed our marks, but beat predicting no change between like cases. The others' mean misses were: HISS 0.36 eV (17%), r²SCAN 0.39 eV (18%). At the Si and Ge of a channel, its barriers counted from H₂ in the gas were on average 0.33 eV too low (21%), and its energies to free an H atom 0.48 eV too high (18%). Some of the measured barriers count from H₂ dissolved in the oxide, which could move that first error by 0.1 eV (6%) either way. Those are all in Si, SiGe, SiC or SiO₂, and no other material's, passivant's or step's energy was checked."}], "members": [{"member": "H that leaves", "note": "The step is Si–H–Si → Si–Si + H on a nearby anion, in a cell of charge +1. In r²SCAN another route's end, with the products placed otherwise, lies 0.15 eV under this one's, so the barrier from there is that much higher.", "HSE06": 1.49, "HISS": 1.55, "r²SCAN": 1.4}, {"member": "HF", "note": "The step is Si–Si + HF → Si–F + H–Si.", "HSE06": 3.83, "HISS": 4.27, "r²SCAN": 3.78, "r²SCAN+rVV10": 3.74, "RPBE": 3.17}, {"member": "H₂", "note": "The step is Si–Si + H₂ → Si–H + H–Si.", "HSE06": 3.35, "HISS": 3.7, "r²SCAN": 3.27, "r²SCAN+rVV10": 3.25, "RPBE": 2.91}, {"member": "H₂O", "note": "The step is Si–Si + H₂O → Si–OH + H–Si.", "HSE06": 3.18, "HISS": 3.53, "r²SCAN": 3.22, "r²SCAN+rVV10": 3.18, "RPBE": 2.79}, {"member": "NH₃", "note": "The step is Si–Si + NH₃ → Si–NH₂ + H–Si. In HSE06 and r²SCAN the program warned that an end may lie above its minimum, which would make the barrier from it too low. In HSE06 the path dips at least 0.16 eV under its start on that side of the top, so the barrier from that dip is higher. In r²SCAN the path passes a well of at least 0.36 eV, so it is more than one step, and only one of its tops was climbed. In r²SCAN the path dips at least 0.36 eV under its start on that side of the top, so the barrier from that dip is higher. In r²SCAN another route's start, with the reactants placed otherwise, lies 0.10 eV under this one's, so the barrier from there is that much higher.", "HSE06": 2.3, "HISS": 2.55, "r²SCAN": 2.35, "r²SCAN+rVV10": 2.3, "RPBE": 2.11}, {"member": "an H atom", "note": "The step is Si–Si + a free H atom → Si• + H–Si, or a bridge of H. In HSE06 the path from the start has to climb at least 0.36 eV out of a well past the top, which is more than its barrier. So no rate is given that way. In HSE06 the path passes a well of at least 0.36 eV, so it is more than one step, and only one of its tops was climbed. In r²SCAN the start lies under 0.03 eV below the top, and so is hardly a minimum. In r²SCAN the path from the start has to climb at least 1.30 eV out of a well past the top, which is more than its barrier. So no rate is given that way. In r²SCAN the path passes a well of at least 1.30 eV, so it is more than one step, and only one of its tops was climbed.", "HSE06": 1.98, "HISS": 2.22, "LC-ωPBE": 2.19, "r²SCAN": 1.96, "r²SCAN+rVV10": 1.94, "RPBE": 1.49}], "agreement": {"margin": 0.05, "all methods": {"on_each_member's_sign": {"agree": 6, "disagree": 0}, "on_each_pair's_order": {"agree": 14, "disagree": 0, "too_close_to_tell": 1}}, "HISS against HSE06": {"on_each_member's_sign": {"agree": 6, "disagree": 0}, "on_each_pair's_order": {"agree": 15, "disagree": 0}, "mean_difference": 0.282, "mean_absolute_difference_as_percent_of_the_mean_size": 10.5, "mean_absolute_difference_in_changes_between_members_as_percent_of_their_mean_size": 14.0}, "r²SCAN against HSE06": {"on_each_member's_sign": {"agree": 6, "disagree": 0}, "on_each_pair's_order": {"agree": 14, "disagree": 0, "too_close_to_tell": 1}, "mean_difference": -0.025, "mean_absolute_difference_as_percent_of_the_mean_size": 2.0, "mean_absolute_difference_in_changes_between_members_as_percent_of_their_mean_size": 6.5}, "r²SCAN+rVV10 against HSE06": {"on_each_member's_sign": {"agree": 5, "disagree": 0}, "on_each_pair's_order": {"agree": 10, "disagree": 0}, "mean_difference": -0.046, "mean_absolute_difference_as_percent_of_the_mean_size": 1.6, "mean_absolute_difference_in_changes_between_members_as_percent_of_their_mean_size": 6.1}, "RPBE against HSE06": {"on_each_member's_sign": {"agree": 5, "disagree": 0}, "on_each_pair's_order": {"agree": 10, "disagree": 0}, "mean_difference": -0.434, "mean_absolute_difference_as_percent_of_the_mean_size": 14.8, "mean_absolute_difference_in_changes_between_members_as_percent_of_their_mean_size": 21.9}}}, {"quantity": "the reaction energy, in eV", "methods_and_checks": [{"for": ["H that leaves"], "about": "Plane-wave PAW DFT, with waves that fade out about a cutoff of 510 eV and end at 561, the one k-point (¼, ¼, ¼) and 0.01 eV of Gaussian smearing. A learned potential proposed each route, and r²SCAN and HSE06 each relaxed its ends and its elastic band, unless a member's note says otherwise. The other hybrids are single points on HSE06's path, and the other functionals on r²SCAN's. Each member has its own lowest route, so the partner atoms can differ, as well as what the series changes. A route has a start and an end. Each is this route's own local minimum, with the reactants or the products side by side, and their lowest form can lie well under it. Against 10 measured activation energies of H₂'s reaction with dangling bonds and of the H's loss, with zero-point terms, HSE06 was 0.35 eV off on average (16% of their size). That missed our marks, but beat predicting no change between like cases. The others' mean misses were: HISS 0.36 eV (17%), r²SCAN 0.39 eV (18%). At the Si and Ge of a channel, its barriers counted from H₂ in the gas were on average 0.33 eV too low (21%), and its energies to free an H atom 0.48 eV too high (18%). Some of the measured barriers count from H₂ dissolved in the oxide, which could move that first error by 0.1 eV (6%) either way. Those are all in Si, SiGe, SiC or SiO₂, and no other material's, passivant's or step's energy was checked."}, {"for": ["HF", "H₂", "H₂O", "NH₃", "an H atom"], "about": "Plane-wave PAW DFT, with waves that fade out about a cutoff of 510 eV and end at 561, the one k-point (¼, ¼, ¼) and 0.01 eV of Gaussian smearing. A learned potential proposed each route, and r²SCAN and HSE06 each relaxed its ends and its elastic band, unless a member's note says otherwise. The other hybrids are single points on HSE06's path, and the other functionals on r²SCAN's. Each member has its own lowest route, so the partner atoms can differ, as well as what the series changes. A route has a start and an end. Each is this route's own local minimum, with the reactants or the products side by side, and their lowest form can lie well under it. A site alone was relaxed once from the clean stack's structure, with no search for lower forms. Against 10 measured activation energies of H₂'s reaction with dangling bonds and of the H's loss, with zero-point terms, HSE06 was 0.35 eV off on average (16% of their size). That missed our marks, but beat predicting no change between like cases. The others' mean misses were: HISS 0.36 eV (17%), r²SCAN 0.39 eV (18%). At the Si and Ge of a channel, its barriers counted from H₂ in the gas were on average 0.33 eV too low (21%), and its energies to free an H atom 0.48 eV too high (18%). Some of the measured barriers count from H₂ dissolved in the oxide, which could move that first error by 0.1 eV (6%) either way. Those are all in Si, SiGe, SiC or SiO₂, and no other material's, passivant's or step's energy was checked."}], "members": [{"member": "H that leaves", "note": "The step is Si–H–Si → Si–Si + H on a nearby anion, in a cell of charge +1. In r²SCAN another route's end, with the products placed otherwise, lies 0.15 eV under this one's, so the barrier from there is that much higher.", "HSE06": 0.95, "HISS": 1.13, "r²SCAN": 1.07}, {"member": "HF", "note": "The step is Si–Si + HF → Si–F + H–Si.", "HSE06": -2.28, "HISS": -2.64, "r²SCAN": -2.32, "r²SCAN+rVV10": -2.29, "RPBE": -1.58}, {"member": "H₂", "note": "The step is Si–Si + H₂ → Si–H + H–Si.", "HSE06": -1.33, "HISS": -1.62, "r²SCAN": -1.27, "r²SCAN+rVV10": -1.24, "RPBE": -0.68}, {"member": "H₂O", "note": "The step is Si–Si + H₂O → Si–OH + H–Si.", "HSE06": -1.95, "HISS": -2.28, "r²SCAN": -1.97, "r²SCAN+rVV10": -1.94, "RPBE": -1.34}, {"member": "NH₃", "note": "The step is Si–Si + NH₃ → Si–NH₂ + H–Si. In HSE06 and r²SCAN the program warned that an end may lie above its minimum, which would make the barrier from it too low. In HSE06 the path dips at least 0.16 eV under its start on that side of the top, so the barrier from that dip is higher. In r²SCAN the path passes a well of at least 0.36 eV, so it is more than one step, and only one of its tops was climbed. In r²SCAN the path dips at least 0.36 eV under its start on that side of the top, so the barrier from that dip is higher. In r²SCAN another route's start, with the reactants placed otherwise, lies 0.10 eV under this one's, so the barrier from there is that much higher.", "HSE06": -1.57, "HISS": -1.86, "r²SCAN": -1.59, "r²SCAN+rVV10": -1.58, "RPBE": -0.93}, {"member": "an H atom", "note": "The step is Si–Si + a free H atom → Si• + H–Si, or a bridge of H. In HSE06 the path from the start has to climb at least 0.36 eV out of a well past the top, which is more than its barrier. So no rate is given that way. In HSE06 the path passes a well of at least 0.36 eV, so it is more than one step, and only one of its tops was climbed. In r²SCAN the start lies under 0.03 eV below the top, and so is hardly a minimum. In r²SCAN the path from the start has to climb at least 1.30 eV out of a well past the top, which is more than its barrier. So no rate is given that way. In r²SCAN the path passes a well of at least 1.30 eV, so it is more than one step, and only one of its tops was climbed.", "HSE06": -1.94, "HISS": -2.15, "LC-ωPBE": -2.11, "r²SCAN": -1.94, "r²SCAN+rVV10": -1.91, "RPBE": -1.45}], "agreement": {"margin": 0.05, "all methods": {"on_each_member's_sign": {"agree": 6, "disagree": 0}, "on_each_pair's_order": {"agree": 14, "disagree": 1}}, "HISS against HSE06": {"on_each_member's_sign": {"agree": 6, "disagree": 0}, "on_each_pair's_order": {"agree": 14, "disagree": 0, "too_close_to_tell": 1}, "mean_difference": -0.217, "mean_absolute_difference_as_percent_of_the_mean_size": 16.6, "mean_absolute_difference_in_changes_between_members_as_percent_of_their_mean_size": 16.6}, "r²SCAN against HSE06": {"on_each_member's_sign": {"agree": 6, "disagree": 0}, "on_each_pair's_order": {"agree": 14, "disagree": 0, "too_close_to_tell": 1}, "mean_difference": 0.0167, "mean_absolute_difference_as_percent_of_the_mean_size": 2.6, "mean_absolute_difference_in_changes_between_members_as_percent_of_their_mean_size": 5.8}, "r²SCAN+rVV10 against HSE06": {"on_each_member's_sign": {"agree": 5, "disagree": 0}, "on_each_pair's_order": {"agree": 9, "disagree": 0, "too_close_to_tell": 1}, "mean_difference": 0.022, "mean_absolute_difference_as_percent_of_the_mean_size": 1.7, "mean_absolute_difference_in_changes_between_members_as_percent_of_their_mean_size": 10.5}, "RPBE against HSE06": {"on_each_member's_sign": {"agree": 5, "disagree": 0}, "on_each_pair's_order": {"agree": 9, "disagree": 0, "too_close_to_tell": 1}, "mean_difference": 0.618, "mean_absolute_difference_as_percent_of_the_mean_size": 34.1, "mean_absolute_difference_in_changes_between_members_as_percent_of_their_mean_size": 20.2}}}, {"quantity": "the top's height over the separated reactants, with the site neutral, any molecule in the gas and any carrier at the band edge of 4H-SiC, in eV", "methods_and_checks": ["Plane-wave PAW DFT, with waves that fade out about a cutoff of 510 eV and end at 561, the one k-point (¼, ¼, ¼) and 0.01 eV of Gaussian smearing. A learned potential proposed each route, and r²SCAN and HSE06 each relaxed its ends and its elastic band, unless a member's note says otherwise. The other hybrids are single points on HSE06's path, and the other functionals on r²SCAN's. Each member has its own lowest route, so the partner atoms can differ, as well as what the series changes. A route has a start and an end. Each is this route's own local minimum, with the reactants or the products side by side, and their lowest form can lie well under it. A site alone was relaxed once from the clean stack's structure, with no search for lower forms. Against 10 measured activation energies of H₂'s reaction with dangling bonds and of the H's loss, with zero-point terms, HSE06 was 0.35 eV off on average (16% of their size). That missed our marks, but beat predicting no change between like cases. The others' mean misses were: HISS 0.36 eV (17%), r²SCAN 0.39 eV (18%). At the Si and Ge of a channel, its barriers counted from H₂ in the gas were on average 0.33 eV too low (21%), and its energies to free an H atom 0.48 eV too high (18%). Some of the measured barriers count from H₂ dissolved in the oxide, which could move that first error by 0.1 eV (6%) either way. Those are all in Si, SiGe, SiC or SiO₂, and no other material's, passivant's or step's energy was checked."], "members": [{"member": "HF", "note": "The step is Si–Si + HF → Si–F + H–Si.", "HSE06": 1.48, "HISS": 1.52, "r²SCAN": 1.19, "r²SCAN+rVV10": 1.03, "RPBE": 1.82}, {"member": "H₂", "note": "The step is Si–Si + H₂ → Si–H + H–Si.", "HSE06": 2.16, "HISS": 2.17, "r²SCAN": 2.08, "r²SCAN+rVV10": 1.98, "RPBE": 2.61}, {"member": "H₂O", "note": "The step is Si–Si + H₂O → Si–OH + H–Si.", "HSE06": 1.32, "HISS": 1.28, "r²SCAN": 1.12, "r²SCAN+rVV10": 0.9, "RPBE": 1.96}, {"member": "NH₃", "note": "The step is Si–Si + NH₃ → Si–NH₂ + H–Si. In HSE06 and r²SCAN the program warned that an end may lie above its minimum, which would make the barrier from it too low. In HSE06 the path dips at least 0.16 eV under its start on that side of the top, so the barrier from that dip is higher. In r²SCAN the path passes a well of at least 0.36 eV, so it is more than one step, and only one of its tops was climbed. In r²SCAN the path dips at least 0.36 eV under its start on that side of the top, so the barrier from that dip is higher. In r²SCAN another route's start, with the reactants placed otherwise, lies 0.10 eV under this one's, so the barrier from there is that much higher.", "HSE06": 1.03, "HISS": 0.92, "r²SCAN": 0.86, "r²SCAN+rVV10": 0.58, "RPBE": 1.9}, {"member": "an H atom", "note": "The step is Si–Si + a free H atom → Si• + H–Si, or a bridge of H. In HSE06 the path from the start has to climb at least 0.36 eV out of a well past the top, which is more than its barrier. So no rate is given that way. In HSE06 the path passes a well of at least 0.36 eV, so it is more than one step, and only one of its tops was climbed. In r²SCAN the start lies under 0.03 eV below the top, and so is hardly a minimum. In r²SCAN the path from the start has to climb at least 1.30 eV out of a well past the top, which is more than its barrier. So no rate is given that way. In r²SCAN the path passes a well of at least 1.30 eV, so it is more than one step, and only one of its tops was climbed.", "HSE06": 0.13, "HISS": 0.13, "LC-ωPBE": 0.15, "r²SCAN": -0.04, "r²SCAN+rVV10": -0.11, "RPBE": 0.27}], "agreement": {"margin": 0.05, "all methods": {"on_each_member's_sign": {"agree": 4, "disagree": 1}, "on_each_pair's_order": {"agree": 8, "disagree": 2}}, "HISS against HSE06": {"on_each_member's_sign": {"agree": 5, "disagree": 0}, "on_each_pair's_order": {"agree": 10, "disagree": 0}, "mean_difference": -0.02, "mean_absolute_difference_as_percent_of_the_mean_size": 3.3, "mean_absolute_difference_in_changes_between_members_as_percent_of_their_mean_size": 7.8}, "r²SCAN against HSE06": {"on_each_member's_sign": {"agree": 4, "disagree": 0, "too_close_to_tell": 1}, "on_each_pair's_order": {"agree": 10, "disagree": 0}, "mean_difference": -0.182, "mean_absolute_difference_as_percent_of_the_mean_size": 14.9, "mean_absolute_difference_in_changes_between_members_as_percent_of_their_mean_size": 10.0}, "r²SCAN+rVV10 against HSE06": {"on_each_member's_sign": {"agree": 4, "disagree": 1}, "on_each_pair's_order": {"agree": 10, "disagree": 0}, "mean_difference": -0.348, "mean_absolute_difference_as_percent_of_the_mean_size": 28.4, "mean_absolute_difference_in_changes_between_members_as_percent_of_their_mean_size": 16.6}, "RPBE against HSE06": {"on_each_member's_sign": {"agree": 5, "disagree": 0}, "on_each_pair's_order": {"agree": 8, "disagree": 2}, "mean_difference": 0.488, "mean_absolute_difference_as_percent_of_the_mean_size": 39.9, "mean_absolute_difference_in_changes_between_members_as_percent_of_their_mean_size": 39.0}}}]}